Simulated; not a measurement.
{"formula": "Ca3InP3", "space_group": "Pnma", "property": "effective masses", "method": {"name": "r²SCAN without spin–orbit coupling or phonons, as the bare bands' conductivity masses, averaged over each edge's carriers at 300 K", "program": "The DFT code and BoltzTraP2 26.3.1", "known_error": "In our tests against HSE06 with spin–orbit coupling, r²SCAN's mean masses were 8% off for the electrons of 12 semiconductors and 13% off for the holes of nine, which were mostly too light."}, "notes": ["A carrier's mass is the harmonic mean over directions.", "The distance to the next band is the least at one k-point, among the states within 0.1 eV of the edge.", "The remaining notes are on the crystal's structure and ground state.", "The gap in r²SCAN is typically 20 to 30% too narrow, by our tests."], "structure": {"cell": {"a": 12.064, "b": 4.145, "c": 13.512}, "sites": [["Ca", "4c", 0.0665, 0.25, 0.1016], ["Ca", "4c", 0.2698, 0.25, 0.2896], ["Ca", "4c", 0.3471, 0.25, 0.0053], ["In", "4c", 0.0508, 0.25, 0.7], ["P", "4c", 0.0511, 0.25, 0.367], ["P", "4c", 0.1028, 0.25, 0.8865], ["P", "4c", 0.2526, 0.25, 0.6287]], "relaxed_in": "r²SCAN", "starting_structure": "a calculated one from the Materials Project"}, "values": {"electron_mass_mₑ": 0.36, "electron_masses_by_direction_mₑ": {"along b": 0.16, "along a": 0.65, "along c": 1.9}, "electron_density_of_states_mass_mₑ": 0.56, "effective_density_of_conduction_states_at_300_K_per_cm3": 1.1e+19, "conduction_bottom_at": "Γ", "distance_to_the_next_conduction_band_eV": 0.0, "hole_mass_mₑ": 0.57, "hole_masses_by_direction_mₑ": {"along b": 0.29, "along c": 1.0, "along a": 1.2}, "hole_density_of_states_mass_mₑ": 0.73, "effective_density_of_valence_states_at_300_K_per_cm3": 1.6e+19, "valence_top_at": "Γ", "distance_to_the_next_valence_band_eV": 0.0}, "ground_state": {"method": "r²SCAN", "program": "dft", "energy_above_hull_meV_per_atom": 0, "magnetic_order": "none"}, "run_times": {"this_property": ["r²SCAN single point with band energies, 6 runs (28 atoms, 20 k-points): from 14 s (bands at 24 k-points) to 65 s (bands at 320 k-points) on 16 vCPUs (AMD EPYC), summing to 4.5 min.", "BoltzTraP2, band interpolation and Boltzmann transport (28 atoms, 10 bands, 455 irreducible k-points): 9 s on 4 vCPUs (AMD EPYC).", "Together these used 72 vCPU-minutes."]}}